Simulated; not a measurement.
{"formula": "K3Tl3CaBr8", "space_group": "R-3m", "property": "relaxed structure and formation energy", "method": {"name": "r²SCAN+rVV10", "program": "our DFT code"}, "notes": ["A learned potential took the relaxation's first steps, and DFT finished it. No distortion of lower symmetry was looked for, except any that an order of spins or orbitals brings, so the crystal may be unstable against one.", "The values with spin–orbit coupling rest on a further run, with no atom moved. All the others leave it out. In our tests on six compounds, our DFT code and VASP differed by 0.01 eV per atom on average in the coupling's effect on the formation energy.", "The hull is built from a list of measured and predicted phases of these elements, in the same method. Most of those were relaxed by a learned potential and then loosely by DFT, which in a few left the potential's cell as it was.", "Without spin–orbit coupling, which lowers free atoms of Tl, Pb, Bi and Po, the cohesive energy is too high.", "A label such as Br1 counts that element's sites, in the structure's order.", "The formation energy is relative to bcc K, hcp Tl, fcc Ca and solid Br₂.", "Our list of phases has no other structure of this formula, so none was compared.", "Without spin–orbit coupling, the gap in r²SCAN+rVV10 of a halide of Tl or Pb is typically about 10% too narrow.", "With spin–orbit coupling a gap in r²SCAN+rVV10 is usually too narrow, so it needn't be nearer the real one than the gap without."], "values": {"formation_energy_eV_per_atom": -1.615, "energy_above_hull_meV_per_atom": 30, "cohesive_energy_eV_per_atom": 3.21, "band_gap_eV": 3.88, "gap_is_direct": true, "least_direct_gap_eV": 3.88, "density_g_per_cm3": 4.19, "volume_Å3_per_atom": 37.28, "magnetic_order": "none", "formation_energy_with_spin_orbit_eV_per_atom": -1.578, "band_gap_with_spin_orbit_eV": 3.61, "least_direct_gap_with_spin_orbit_eV": 3.61, "dimensions_of_bonding": 3, "is_polar": false, "nearest_neighbours_Å": {"Ca–Br": 2.91, "K–Br": 3.24, "Tl–Br": 3.3}, "neighbours": {"K": "6 Br (2 at 3.24 and 4 at 3.26 Å) [KBr₆ octahedron, angles 78 to 102°]", "Tl": "6 Br (2 at 3.30 and 4 at 3.32 Å) [TlBr₆ octahedron, angles 77 to 103°]", "Ca": "6 Br at 2.91 Å [CaBr₆ octahedron]", "Br1": "3 K at 3.24 Å and 3 Tl at 3.30 Å", "Br2": "1 Ca at 2.91 Å, 2 K at 3.26 Å and 2 Tl at 3.32 Å"}, "lowest_mixture_of_other_formulas": [{"formula": "TlBr", "space_group": "Pm-3m", "share_of_atoms": 0.4, "formation_energy_eV_per_atom": -0.954, "structure_is_from": "the Materials Project"}, {"formula": "KCaBr3", "space_group": "Cmcm", "share_of_atoms": 0.333, "formation_energy_eV_per_atom": -2.205, "structure_is_from": "the Materials Project"}, {"formula": "KBr", "space_group": "Fm-3m", "share_of_atoms": 0.267, "formation_energy_eV_per_atom": -1.979, "structure_is_from": "the Materials Project"}], "energy_above_that_mixture_meV_per_atom": 30}, "structure": {"cell": {"a": 9.211, "c": 22.836}, "sites": [["K", "9d", 0.5, 0, 0.5], ["Tl", "9e", 0.5, 0, 0], ["Ca", "3b", 0, 0, 0.5], ["Br", "6c", 0, 0, 0.2474], ["Br", "18h", 0.1496, 0.8504, 0.573]], "relaxed_in": "r²SCAN+rVV10", "before_relaxation": {"source": "a calculated one from the Alexandria database", "space_group": "R-3m", "cell": {"a": 9.436, "c": 23.199}, "sites": [["K", "9d", 0.5, 0, 0.5], ["Tl", "9e", 0.5, 0, 0], ["Ca", "3b", 0, 0, 0.5], ["Br", "6c", 0, 0, 0.2476], ["Br", "18h", 0.1475, 0.8525, 0.5725]]}}, "notes_on_the_results": {"notes": ["Through its 6 Br, Tl shares edges with 4 Tl and 2 Ca. Through its 6 Br, Ca shares edges with 6 Tl. That count leaves out K.", "No moments survive from a start with parallel spins.", "The band gap is direct, at the zone-boundary point k = (0, 0, 1.5). Here k is in the reciprocal axes of the conventional cell."], "on_the_method": {"known_error": "On compounds with a large volume per atom in our tests, it missed measured formation enthalpies by 0.06 eV per atom and volumes by 1.7% on average. Its competing phases and elements may have used any of our builds. Put on one zero, their energies agreed within 0.13 meV per atom in nine of ten, but about one magnetic run in fifty ended in another state."}}, "run_times": {"relaxation_and_ground_state": ["The learned potential PET-MAD, first guess at the structure, which DFT may not use (15 atoms): 12 s on 4 vCPUs (Intel Xeon).", "Our DFT code, r²SCAN+rVV10 single point, 2 runs (15 atoms, 16 k-points): 5 s and 14 s (spin-polarised) on 4 vCPUs.", "Our DFT code, r²SCAN+rVV10 relaxation (15 atoms, 16 k-points, 6 steps): 13 s on 4 vCPUs (AMD EPYC).", "Our DFT code, r²SCAN+rVV10 relaxation (15 atoms, 4×4×4 k-mesh, 2 steps): 6 s on 16 vCPUs (Intel Xeon).", "Our DFT code, r²SCAN+rVV10 single point with band energies (15 atoms, 16 k-points, bands at 30 k-points): 10 s on 16 vCPUs (Intel Xeon).", "Our DFT code, r²SCAN+rVV10 single point with band energies (15 atoms, 16 k-points, bands at 3 k-points): 11 s on 4 vCPUs (Intel Xeon).", "Our DFT code, r²SCAN+rVV10+SOC single point with band energies, 2 runs (15 atoms, 16 k-points): 6 s (bands at 9 k-points) and 16 s (with a search for the band edges over many further k-points) on 16 vCPUs.", "Together these used 14 vCPU-minutes."]}}